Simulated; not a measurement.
{"formula": "C8H5ClN2O6", "space_group": "P-1", "property": "band gap", "method": {"name": "HSE06, without phonons or spin–orbit coupling, but for the values that name the coupling", "program": "dft", "known_error": ""}, "notes": ["Coordinates of k are in the reciprocal axes of the conventional cell."], "values": {"band_gap_eV": 3.87, "gap_type": "indirect, but nearly direct", "valence_top_at": "zone-boundary point k = (0.5, 0.5, 0.5)", "conduction_bottom_at": "zone-boundary point k = (0.5, 0, 0)", "least_direct_gap_eV": 3.88, "least_direct_gap_at": "zone-boundary point k = (0.5, 0, 0)", "band_gap_with_spin_orbit_eV": 3.87}, "structure": {"cell": {"a": 4.744, "b": 9.321, "c": 11.228, "alpha": 73.33, "beta": 87.3, "gamma": 87.13}, "sites": [["C", "2i", -0.0023, 0.3063, 0.3784], ["C", "2i", 0.0592, 0.456, 0.3186], ["C", "2i", 0.0795, 0.476, 0.7911], ["C", "2i", 0.1911, 0.7692, 0.6702], ["C", "2i", 0.2707, 0.5476, 0.8404], ["C", "2i", 0.2748, 0.0002, 0.169], ["C", "2i", 0.3253, 0.6965, 0.7796], ["C", "2i", 0.4643, 0.2283, 0.1671], ["H", "2i", 0.0587, 0.0337, 0.1889], ["H", "2i", 0.2303, 0.8849, 0.6216], ["H", "2i", 0.3192, 0.8832, 0.2168], ["H", "2i", 0.3113, 0.0232, 0.0689], ["H", "2i", 0.3735, 0.4875, 0.9253], ["O", "2i", 0.0116, 0.881, 0.4372], ["O", "2i", 0.1929, 0.2235, 0.8406], ["O", "2i", 0.1897, 0.7038, 0.0755], ["O", "2i", 0.3038, 0.296, 0.0873], ["O", "2i", 0.3554, 0.2563, 0.5197], ["O", "2i", 0.4711, 0.081, 0.218], ["N", "2i", 0.023, 0.3184, 0.8576], ["N", "2i", 0.1237, 0.2216, 0.4959], ["Cl", "2i", 0.2749, 0.5613, 0.3746]], "relaxed_in": "r²SCAN+rVV10", "starting_structure": "a measured one from the Crystallography Open Database"}, "ground_state": {"method": "r²SCAN+rVV10", "program": "dft", "energy_above_hull_meV_per_atom": 556, "band_gap_eV": 2.9, "magnetic_order": "none"}, "notes_on_the_results": {"notes": ["Spin–orbit coupling doesn't change the gap in r²SCAN on this structure, and so is taken not to change HSE06's."]}, "run_times": {"this_property": ["HSE06 single point with band energies (44 atoms, 24 k-points, bands at 5 k-points): 32 s on 32 vCPUs (AMD EPYC).", "r²SCAN single point, 2 runs (44 atoms): 7 s (24 k-points) and 12 s (84 k-points) on 16 vCPUs (AMD EPYC).", "r²SCAN single point with band energies, 3 runs (44 atoms, 24 k-points): from 8 s (bands at 15 k-points) to 22 s (bands at 108 k-points) on 16 vCPUs, summing to 46 s.", "r²SCAN+SOC single point with band energies (44 atoms, 24 k-points, with a search for the band edges over many further k-points): 22 s on 16 vCPUs (Intel Xeon).", "Together these used 40 vCPU-minutes.", "Of these, the runs added for a study of the band edges with spin–orbit coupling (methods run: r²SCAN, r²SCAN+SOC) used 23 vCPU-minutes.", "A calculation may also rest on runs that weren't added for it."]}}